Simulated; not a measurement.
{"formula": "Lu", "space_group": "P6_3/mmc", "property": "relaxed structure and ground state", "method": {"name": "rVV10", "program": "VASP 6.6.1", "in_general": "The crystal is relaxed with density functional theory in VASP, a plane-wave PAW code, using rVV10, a nonlocal van der Waals functional, with spin. DFT starts from a learned potential's guess (PET-MAD or PET-OMat) where that lies near the starting structure, and from the starting structure too where the guess goes far. A few collinear magnetic orders are tried wherever a moment survives, and the relaxation keeps the starting symmetry unless such an order lowers it. All this is at 0 K, for perfectly ordered crystals, without zero-point energy, spin–orbit coupling or a Hubbard U. VASP gives the energies, forces and stresses, and our own optimiser moves the atoms and the cell, with the stress corrected for the finite cutoff."}, "structure": {"cell": {"a": 3.491, "c": 5.441}, "sites": [["Lu", "2c", "1/3", "2/3", 0.25]], "relaxed_in": "rVV10", "starting_structure": "a measured one from the Crystallography Open Database", "before_relaxation": {"space_group": "P6_3/mmc", "cell": {"a": 3.51, "c": 5.567}, "sites": [["Lu", "2c", "1/3", "2/3", 0.25]]}}, "values": {"volume_Å3_per_atom": 28.72, "density_g_per_cm3": 10.12, "formation_energy_eV_per_atom": 0.0, "band_gap_eV": 0.0, "magnetic_order": "none"}, "measured": ["Measured at an unlisted temperature: a = 3.510 Å and c = 5.567 Å (Harris and Raynor, Journal of the Less-Common Metals 17, 336, 1969; COD 1538083). The relaxed volume is 3.3% smaller."], "notes_on_the_results": {"notes": ["Relaxed Lu: space group P6_3/mmc, 2 atoms in the primitive cell, 28.72 Å³ per atom, 10.12 g/cm³", "Neighbours: Lu has 12 Lu (6 at 3.39 and 6 at 3.49 Å) [anticuboctahedron].", "Formation energy: 0.000 eV per atom, from hcp Lu (space group P6_3/mmc).", "Magnetism: no moments. No lower state came from starting with parallel or opposed spins.", "Band gap (rVV10): none, so it is a metal. The density of states at the Fermi level, averaged over about 0.1 eV, is 1.67 per eV per atom."]}, "run_times": {"this_calculation": ["VASP, rVV10 single point, 7 runs (light settings): from 19 s (2 atoms, 1,008 k-points) to 88 s (4 atoms, 504 k-points, spin-polarised) on 16 vCPUs, summing to 5.5 min.", "The learned potential PET-OMat, finite-difference Hessian to precondition DFT's relaxation, 2 runs (2 atoms): 9 to 10 s each on 4 vCPUs (Intel Xeon).", "VASP, rVV10 relaxation, 2 runs (2 atoms): 80 s (1,008 k-points, 4 steps) and 1.9 min (2,250 k-points, 3 steps) on 16 vCPUs.", "VASP, rVV10 single point with band energies (2 atoms, 847 k-points, bands at 174 k-points): 49 s on 16 vCPUs (AMD EPYC).", "Together these used 2.6 vCPU-hours."]}}